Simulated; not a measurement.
{"formula": "Mg2Sn", "space_group": "Fm-3m", "property": "point defect", "of": {"defect": "Li on Mg's site"}, "method": {"name": "HSE06 supercell at one k-point, with the atoms held where r²SCAN left them after a search in PBEsol, and corrected for its size", "program": "VASP 6.6.1, with our DFT code for the band gap and the permittivities, and pydefect 0.10.1 for the correction"}, "notes": ["Charges from +1 to −1 were calculated, in a supercell of 48 atoms whose images lie 11.7 Å apart. There, at one mean-value k-point, away from Γ, VASP relaxed eight defect structures with PBEsol, and then, with r²SCAN, the best at each charge that the defect held. A relaxation stops, often at its first step in the second functional, once it is predicted to gain under 4 meV more in the first or 8 meV in the second, and that gain is counted. One that runs out of steps may have up to 50 meV left. The size correction (after Kumagai and Oba) uses a static permittivity of 22.", "Only the nearest neighbours are listed, so longer bonds may be left out.", "A shallow level's depth isn't the hybrid's own, since the model takes its mass and permittivity from the study in r²SCAN.", "The values leave out spin–orbit coupling.", "The remaining notes are on the crystal's structure and ground state.", "With spin–orbit coupling a gap in r²SCAN is usually too narrow, so it needn't be nearer the real one than the gap without."], "caution": "Some of these results are doubtful; see the notes after them.", "values": {"host_band_gap_eV": 0.2, "stable_charges": [0, -1], "transition_levels": [{"charges": "0/-1", "above_valence_band_eV": 0.01, "below_conduction_band_eV": 0.18, "kind": "shallow acceptor"}]}, "structure": {"cell": {"a": 6.76}, "sites": [["Mg", "8c", 0.25, 0.25, 0.25], ["Sn", "4a", 0, 0, 0]], "relaxed_in": "r²SCAN", "starting_structure": "a measured one from the Crystallography Open Database"}, "ground_state": {"method": "r²SCAN", "program": "our DFT code", "energy_above_hull_meV_per_atom": 0, "magnetic_order": "none"}, "notes_on_the_results": {"notes": ["VASP then ran HSE06 on two of the defect's structures and on the perfect cell, with the atoms held. Those are the states that were stable in r²SCAN or might become so, and the hybrid hasn't tested any other charge. The valence-band top is the perfect cell's highest level, moved by r²SCAN's step from its k-point to the true top, and the gap of 0.2 eV is HSE06's by our DFT code.", "As the Fermi level rises through the gap, the defect's charge goes from 0 to −1. (0/−1) is shallow: no deeper state of its hole was found, and a hydrogen-like model with a calculated band mass of 0.5 free-electron masses binds it by roughly 0.014 eV. No positive state was found to be stable in the gap.", "Counting from the valence-band top, the study from r²SCAN's energies, in the same gap, has (0/−1) shallow, about 0.014 eV from the valence-band top by a hydrogen-like model.", "At a charge of −1, it has 4 Sn at 2.92 Å and 6 Mg at 3.34 Å, where Mg had 4 Sn at 2.93 Å and 6 Mg at 3.38 Å.", "In HSE06 some of the charge is in a band at a charge of 0, so that state is left out.", "These further numbers aren't settled. A state at a charge of 0 isn't counted, since some of the charge is in a band. If it is counted, then by HSE06's own states, at 0 and −1, (0/−1) lies 0.30 eV inside the valence band. The energy of so spread a hole depends on the cell. At its one k-point, the perfect crystal's highest filled level lies 0.54 eV below the valence-band top, and the hole gains up to 0.11 eV by exchange with itself.", "The remaining notes are on the crystal's structure and ground state.", "In r²SCAN, a gap as narrow as this crystal's is often half the real one, or less."], "on_the_method": {"known_error": "Only two deep acceptors' levels were checked, which were 0.06 and 0.13 eV deeper than measured."}}, "run_times": {"this_property": ["Our DFT code, r²SCAN single point (3 atoms, 5×5×5 k-mesh): 3 s on 4 vCPUs (Intel Xeon 6975P-C).", "Our DFT code, HSE06 single point with band energies (3 atoms, 6×6×6 k-mesh, bands at 2 k-points): 15 s on 16 vCPUs (Intel Xeon).", "Our DFT code, r²SCAN single point with band energies (3 atoms, 6×6×6 k-mesh, bands at 4 k-points): 3 s on 4 vCPUs (AMD EPYC).", "Our DFT code, r²SCAN DFPT Γ-point phonons, permittivity and Born charges with their ground state (3 atoms, 6×6×6 k-mesh, 9×9×9 k-mesh for the density and further k-points of its own for the field's response): 38 s on 4 vCPUs (AMD EPYC).", "pydefect, finite-size charge corrections, 8 runs: 1 to 3 s each on 4 vCPUs (AMD EPYC), summing to 17 s.", "Its runs, timed or not, include those on the perfect crystal, and the semilocal search for the defect's structures."]}}